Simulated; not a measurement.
{"formula": "IrPd3Pt4", "space_group": "I4/mmm", "property": "magnetic ground state among collinear orders", "method": {"name": "r²SCAN", "program": "dft", "known_error": "On metals with no moment on V to Ni or in an f shell in our tests, it told rightly whether a magnet has a net moment or is an antiferromagnet in 4 of 7, gave moments to 7 of 18 that have no magnetic order, and made weak magnets' moments several times too large. Its competing phases and elements may have used any of our builds. Put on one zero, their energies agreed within 0.13 meV per atom in nine of ten, but about one magnetic run in fifty ended in another state."}, "notes": ["The values leave out spin–orbit coupling."], "structure": {"cell": {"a": 3.897, "c": 15.765}, "sites": [["Ir", "2a", 0, 0, 0], ["Pd", "2b", 0, 0, 0.5], ["Pd", "4e", 0, 0, 0.2483], ["Pt", "8g", 0, 0.5, 0.1228]], "relaxed_in": "r²SCAN", "starting_structure": "a calculated one from the Alexandria database"}, "values": {"magnetic_order": "none", "kind_of_order_is_decided_in_this_method": true, "net_moment_μB_per_formula_unit": 0.0}, "ground_state": {"method": "r²SCAN", "program": "dft", "energy_above_hull_meV_per_atom": 46}, "notes_on_the_results": {"notes": ["No lower state came from starting with parallel or opposed spins. The first, coarse run had moments, which died in the relaxation."]}}